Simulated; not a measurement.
{"material": "amorphous SiO₂/largely crystalline HfO₂ with an oxide layer of 75% W and 25% Ce", "family": "dipole layers between amorphous silica and largely crystalline hafnia", "design": {"dopant": "W", "codopant": "Ce", "share": 25}, "added_cations_1e14_per_cm2": {"Ce": 1.81, "W": 5.44}, "method": "Learned potentials made this structure. NEP89 quenched the two films, and PET-MAD relaxed them, and then, with every mass set to 25 u, melted the middle of the stack at 5000 K, held it at 3200 K for 4.5 ps, cooled it to 1400 K in 9 ps and then to 100 K, and relaxed it. r²SCAN at 500 eV (PAW, Γ point, dipole correction) then relaxed it for up to 12 steps, towards 0.12 eV/Å. Atoms tagged 0 stayed where the potentials put them, and those tagged 2 moved as one body. The undoped stacks' and crystalline oxides' values were calculated beforehand in the DFT code, with the same PAW files. A threshold shift is the vacuum step of a blank, which is the same stack with a layer of HfO₂, less this stack's.", "check_against_measurements": "This method missed its check: for six elements, differences between mean shifts were 0.32 V off, where 0.25 was allowed and predicting no change gives 0.44. That supports a large change's direction, and not its size. The other quantities are unchecked. No measured shift was compared for Ce. No measured shift was compared for W.", "limits": "There is no silicon channel, gate metal or fixed charge, and the layer was put at the interface by hand. The potentials have no explicit long-range electrostatics. PET-MAD's energies favour large dipoles more than r²SCAN's do, so it probably exaggerates differences between layers. The slab's free faces can set its gap. The melt's height is fixed by an assumed volume for each oxide, which the added thickness mostly repeats.", "note": "This is one small glass. Its step scatters from glass to glass by 0.6 to 1.2 V, depending on the layer, so only the mean of many is a prediction. A state's shares are as the DFT code divides it among the atoms, and another division would give other shares.", "zero_of_the_shifts": "The blank only adds HfO₂ to HfO₂, which should shift nothing, yet its vacuum step lies 0.26 ± 0.05 V from that of the stack with no layer, for an unknown cause. So the zero of these shifts is unsure by about that much, and those from the blank were mostly more negative than the measured ones.", "threshold_shift_of_all_cells_V": {"mean": -0.38, "standard_error": 0.066, "cells": 123, "mean_from_the_stack_with_no_layer": -0.108}, "r2SCAN": {"vacuum_step_hafnia_less_silica_eV": -0.98, "slab_gap_eV": 0.634, "highest_filled_state_shares": {"O": 0.94, "Si": 0.0, "Hf": 0.05, "W": 0.0, "Ce": 0.0}, "lowest_empty_state_shares": {"O": 0.03, "Si": 0.0, "Hf": 0.0, "W": 0.0, "Ce": 0.96}, "threshold_shift_V": -1.023, "largest_force_left_eV_per_angstrom": 0.119, "dopants": {"Ce": {"effective_coordination_number": 4.52, "oxygen_bond_angstrom": 2.205, "share_of_its_oxygens_on_Si": 0.3, "share_of_its_oxygens_on_Hf": 0.1}, "W": {"effective_coordination_number": 4.31, "oxygen_bond_angstrom": 1.812, "share_of_its_oxygens_on_Si": 0.19, "share_of_its_oxygens_on_Hf": 0.42}}, "Si_O_Si_bridges": 44, "oxygens_on_one_Si": 9, "O_O_bonds": 0}, "structure_from_the_learned_potentials": {"cell_angstrom": [10.5, 10.5, 31.0], "elements": "O O Si O Si Si Si O O O O Si O O O O O O O Si O Si O Si O Si Si O O Si O Si O O O O O Si O O Si O Si Si O O Si O O O O Si Si O O O Si O Si O O O O O O O O Si O Si Si O Hf O O Hf O Hf O O Hf O Hf O O O O O Hf Hf O O Hf O O O O Hf O O Hf O O O O O O O Hf Hf O O O O Hf O Hf O Hf Hf O O Hf Hf Hf O O Hf O O Hf O Hf O O O O Hf O Hf O O O O O O O O W O O O W W O O O O O O O O O O W O Ce W O Ce O W O O", "tags": "011100011011011010010101011011011011110001000101111110110001100010011101221111111222212112211211212112111122122121222221122211212222211122112121111111111111111111111111111111", "positions_angstrom": [[1.367, 3.552, 9.134], [1.177, 4.669, 11.434], [6.848, 4.958, 9.666], [7.178, 4.317, 13.301], [2.68, 0.043, 7.338], [1.785, 3.06, 7.637], [7.221, 2.867, 6.022], [4.317, 8.486, 13.295], [8.732, 8.692, 10.894], [1.906, 1.447, 7.57], [6.192, 9.414, 11.518], [4.619, 9.36, 11.931], [5.672, 4.278, 8.725], [7.938, 10.208, 18.634], [6.387, 8.469, 17.369], [3.459, 10.0, 8.684], [1.916, 1.327, 13.585], [0.466, 3.497, 6.712], [2.461, 7.602, 8.664], [1.392, 0.925, 15.054], [6.526, 1.433, 5.621], [9.987, 9.771, 13.438], [8.234, 2.994, 7.374], [7.539, 9.775, 10.658], [9.153, 5.465, 6.644], [4.585, 5.144, 11.287], [8.134, 1.432, 12.457], [6.089, 9.77, 6.855], [8.063, 0.754, 10.993], [5.894, 3.193, 13.431], [8.081, 5.749, 8.963], [10.362, 8.743, 10.842], [2.64, 2.474, 11.397], [5.876, 3.805, 6.235], [6.288, 6.364, 21.184], [0.324, 9.765, 12.031], [5.855, 5.884, 10.607], [2.161, 3.77, 10.541], [10.291, 7.312, 7.958], [7.688, 7.738, 7.433], [4.943, 3.433, 7.546], [2.66, 0.155, 15.866], [8.811, 6.591, 7.765], [9.366, 3.856, 6.492], [3.839, 0.305, 6.191], [3.802, 8.512, 10.812], [5.399, 0.698, 6.587], [3.504, 4.616, 10.207], [9.412, 5.405, 12.385], [3.709, 6.209, 12.158], [0.354, 10.197, 14.75], [0.406, 5.925, 12.049], [8.342, 4.184, 12.209], [5.242, 8.067, 8.645], [7.668, 4.034, 10.717], [1.304, 6.398, 13.372], [3.756, 8.474, 9.216], [8.5, 3.417, 5.103], [6.584, 8.789, 8.022], [3.929, 0.3, 12.071], [0.38, 7.216, 11.074], [1.533, 9.385, 7.042], [3.312, 3.668, 7.335], [7.314, 9.8, 9.071], [6.635, 1.823, 12.884], [0.505, 9.265, 9.435], [5.182, 1.82, 7.778], [2.506, 9.053, 16.263], [9.092, 2.74, 12.427], [3.219, 1.635, 12.674], [1.046, 8.33, 8.221], [4.945, 6.6, 18.824], [8.356, 9.687, 24.363], [4.858, 0.622, 25.89], [0.919, 3.554, 18.223], [10.214, 1.964, 17.712], [1.456, 9.457, 22.211], [4.82, 5.114, 20.429], [8.263, 9.548, 22.123], [3.037, 4.031, 20.311], [10.086, 2.998, 21.667], [10.103, 5.555, 24.081], [1.351, 4.436, 24.367], [3.106, 0.299, 24.078], [3.104, 5.546, 24.072], [3.786, 8.519, 17.029], [10.106, 0.304, 24.07], [3.325, 3.783, 16.573], [1.536, 5.627, 20.673], [6.605, 7.022, 25.464], [1.353, 0.621, 25.891], [8.638, 5.969, 15.706], [1.271, 9.272, 19.101], [1.351, 3.063, 25.841], [2.35, 5.842, 18.545], [1.28, 6.893, 22.221], [4.85, 3.064, 25.845], [8.155, 5.442, 20.587], [3.103, 3.02, 23.885], [8.254, 6.022, 18.612], [6.612, 2.77, 21.807], [8.352, 5.874, 25.897], [1.069, 1.729, 21.76], [6.604, 1.189, 20.301], [0.671, 7.454, 19.923], [1.372, 4.199, 22.248], [10.104, 8.277, 23.884], [6.604, 8.276, 23.88], [6.682, 8.204, 21.783], [10.105, 7.025, 25.469], [4.855, 5.873, 25.886], [3.483, 6.453, 21.12], [10.106, 3.028, 23.883], [8.262, 4.244, 22.25], [3.106, 7.019, 25.46], [3.105, 8.272, 23.876], [10.106, 1.771, 25.465], [6.606, 0.303, 24.073], [6.606, 1.769, 25.468], [2.802, 2.621, 21.756], [10.143, 9.701, 20.275], [8.356, 0.621, 25.891], [1.355, 9.686, 24.362], [3.105, 1.769, 25.469], [10.301, 8.227, 21.723], [4.971, 4.216, 22.252], [8.354, 8.316, 25.837], [3.045, 8.279, 21.782], [4.854, 8.314, 25.834], [8.357, 3.063, 25.839], [4.854, 4.431, 24.366], [6.606, 5.55, 24.075], [8.355, 4.438, 24.369], [8.856, 0.932, 16.528], [3.172, 8.852, 19.741], [6.636, 4.025, 20.185], [1.357, 8.315, 25.835], [4.856, 9.685, 24.362], [8.427, 1.757, 22.037], [8.544, 0.437, 20.494], [1.357, 5.874, 25.892], [6.215, 4.909, 17.018], [6.6, 3.024, 23.888], [4.853, 9.118, 22.255], [2.197, 8.245, 14.876], [8.601, 7.138, 21.513], [4.989, 3.956, 12.263], [3.862, 6.086, 14.85], [3.13, 7.047, 13.681], [8.728, 0.275, 13.428], [0.848, 0.481, 18.227], [4.878, 2.631, 18.534], [5.036, 8.339, 18.499], [1.952, 4.658, 17.301], [8.695, 8.754, 16.2], [6.06, 8.783, 19.961], [6.251, 0.332, 16.082], [0.985, 5.522, 16.084], [9.612, 8.217, 13.686], [5.99, 3.177, 15.105], [4.279, 2.253, 13.757], [4.849, 10.455, 18.431], [1.2, 8.59, 17.142], [10.119, 4.748, 20.466], [7.722, 10.096, 16.87], [3.023, 1.208, 20.07], [10.288, 7.394, 15.478], [7.918, 5.071, 17.11], [0.821, 2.107, 15.933], [4.758, 2.037, 16.168], [9.548, 2.027, 19.744], [4.769, 1.263, 19.646], [8.699, 3.485, 17.305], [4.753, 1.803, 21.617]]}, "structure_after_r2SCAN": {"cell_angstrom": [10.5, 10.5, 31.0], "elements": "O O Si O Si Si Si O O O O Si O O O O O O O Si O Si O Si O Si Si O O Si O Si O O O O O Si O O Si O Si Si O O Si O O O O Si Si O O O Si O Si O O O O O O O O Si O Si Si O Hf O O Hf O Hf O O Hf O Hf O O O O O Hf Hf O O Hf O O O O Hf O O Hf O O O O O O O Hf Hf O O O O Hf O Hf O Hf Hf O O Hf Hf Hf O O Hf O O Hf O Hf O O O O Hf O Hf O O O O O O O O W O O O W W O O O O O O O O O O W O Ce W O Ce O W O O", "tags": "011100011011011010010101011011011011110001000101111110110001100010011101221111111222212112211211212112111122122121222221122211212222211122112121111111111111111111111111111111", "positions_angstrom": [[1.367, 3.552, 9.134], [1.125, 4.722, 11.402], [6.828, 4.986, 9.667], [7.139, 4.408, 13.248], [2.68, 0.043, 7.338], [1.785, 3.06, 7.637], [7.221, 2.867, 6.022], [4.227, 8.558, 13.317], [8.712, 8.75, 10.917], [1.906, 1.447, 7.57], [6.154, 9.479, 11.538], [4.574, 9.443, 11.957], [5.672, 4.278, 8.725], [7.849, 10.094, 18.984], [6.178, 8.616, 17.621], [3.459, 10.0, 8.684], [1.98, 1.416, 13.766], [0.466, 3.497, 6.712], [2.461, 7.602, 8.664], [1.397, 0.925, 15.189], [6.526, 1.433, 5.621], [9.955, 9.838, 13.467], [8.234, 2.994, 7.374], [7.505, 9.819, 10.666], [9.153, 5.465, 6.644], [4.55, 5.215, 11.264], [8.111, 1.494, 12.444], [6.089, 9.77, 6.855], [8.031, 0.804, 10.985], [5.858, 3.26, 13.385], [8.081, 5.749, 8.963], [10.342, 8.783, 10.853], [2.596, 2.551, 11.494], [5.876, 3.805, 6.235], [6.218, 6.466, 21.536], [0.299, 9.787, 12.064], [5.823, 5.943, 10.562], [2.136, 3.807, 10.558], [10.291, 7.312, 7.958], [7.688, 7.738, 7.433], [4.943, 3.433, 7.546], [2.554, 0.057, 15.999], [8.811, 6.591, 7.765], [9.366, 3.856, 6.492], [3.839, 0.305, 6.191], [3.787, 8.593, 10.814], [5.399, 0.698, 6.587], [3.459, 4.672, 10.198], [9.401, 5.463, 12.426], [3.693, 6.268, 12.173], [0.316, 10.254, 14.775], [0.398, 5.97, 12.074], [8.332, 4.247, 12.203], [5.242, 8.067, 8.645], [7.667, 4.079, 10.712], [1.302, 6.416, 13.394], [3.756, 8.474, 9.216], [8.5, 3.417, 5.103], [6.584, 8.789, 8.022], [3.92, 0.396, 12.154], [0.356, 7.264, 11.105], [1.533, 9.385, 7.042], [3.312, 3.668, 7.335], [7.314, 9.8, 9.071], [6.619, 1.887, 12.88], [0.505, 9.265, 9.435], [5.182, 1.82, 7.778], [2.356, 9.002, 16.436], [9.072, 2.8, 12.432], [3.227, 1.742, 12.78], [1.046, 8.33, 8.221], [4.85, 6.642, 19.094], [8.281, 9.788, 24.699], [4.783, 0.723, 26.226], [0.939, 3.628, 18.44], [10.359, 1.928, 18.002], [1.36, 9.564, 22.56], [4.748, 5.249, 20.784], [8.202, 9.657, 22.409], [2.967, 4.182, 20.602], [10.055, 3.074, 22.005], [10.028, 5.656, 24.418], [1.276, 4.537, 24.703], [3.031, 0.4, 24.414], [3.029, 5.647, 24.408], [3.527, 8.509, 17.395], [10.031, 0.405, 24.406], [3.288, 4.107, 16.8], [1.447, 5.735, 21.0], [6.531, 7.123, 25.8], [1.279, 0.722, 26.227], [8.474, 5.978, 16.037], [1.149, 9.162, 19.281], [1.276, 3.164, 26.177], [2.194, 6.019, 18.822], [1.2, 7.033, 22.508], [4.776, 3.165, 26.181], [8.093, 5.532, 20.956], [3.028, 3.121, 24.221], [8.118, 5.956, 18.9], [6.554, 2.85, 22.133], [8.278, 5.976, 26.233], [1.063, 1.864, 22.124], [6.563, 1.301, 20.566], [0.452, 7.458, 20.212], [1.317, 4.334, 22.576], [10.029, 8.379, 24.22], [6.53, 8.377, 24.216], [6.608, 8.314, 22.119], [10.03, 7.126, 25.805], [4.78, 5.974, 26.222], [3.403, 6.576, 21.455], [10.031, 3.129, 24.219], [8.189, 4.337, 22.584], [3.031, 7.12, 25.796], [3.03, 8.373, 24.212], [10.031, 1.872, 25.801], [6.532, 0.404, 24.409], [6.531, 1.87, 25.804], [2.79, 2.783, 22.085], [10.115, 9.775, 20.523], [8.281, 0.722, 26.227], [1.28, 9.787, 24.698], [3.03, 1.87, 25.805], [10.21, 8.358, 22.035], [4.852, 4.281, 22.576], [8.279, 8.417, 26.173], [2.957, 8.4, 22.135], [4.779, 8.415, 26.17], [8.282, 3.164, 26.175], [4.779, 4.532, 24.702], [6.531, 5.652, 24.411], [8.28, 4.539, 24.705], [8.912, 0.867, 16.983], [2.994, 8.876, 20.057], [6.561, 4.122, 20.536], [1.282, 8.416, 26.171], [4.781, 9.786, 24.698], [8.388, 1.856, 22.298], [8.508, 0.522, 20.76], [1.282, 5.975, 26.228], [6.161, 4.544, 17.316], [6.525, 3.125, 24.224], [4.779, 9.233, 22.58], [2.155, 8.14, 15.058], [8.517, 7.234, 21.865], [5.001, 3.996, 12.168], [3.935, 6.118, 14.838], [3.111, 7.082, 13.727], [8.702, 0.342, 13.425], [0.989, 0.463, 18.507], [4.846, 2.694, 18.797], [4.874, 8.403, 18.812], [1.852, 4.853, 17.554], [8.48, 8.799, 16.343], [5.907, 8.784, 20.27], [6.258, 0.669, 16.597], [0.82, 5.677, 16.35], [9.542, 8.295, 13.777], [6.097, 3.342, 15.057], [4.309, 2.432, 13.796], [4.677, 10.476, 18.841], [0.962, 8.594, 17.24], [10.042, 4.792, 20.782], [7.624, 10.146, 17.219], [2.969, 1.453, 20.37], [10.082, 7.483, 15.608], [7.864, 4.987, 17.412], [0.826, 2.057, 16.145], [4.986, 2.617, 16.492], [9.58, 2.028, 19.98], [4.7, 1.352, 19.961], [8.812, 3.515, 17.528], [4.715, 1.857, 21.932]]}, "run_times": ["melt and quench of 2 cells with the learned potential PET-MAD, 64 runs (174 atoms): 2,205 to 5,605 s each on 4 vCPUs (AMD EPYC, Intel Xeon).", "r²SCAN relaxation, 128 runs (174 atoms): 479 to 16,549 s each on 16 vCPUs (AMD EPYC, Intel Xeon).", "HSE06 single point, 4 runs (174 atoms): 662 to 1,140 s each on 16 vCPUs (AMD EPYC, Intel Xeon)."]}